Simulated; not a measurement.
{"formula": "Ba3In4Sn4", "space_group": "Immm", "property": "orbital make-up of the electronic states", "method": {"name": "r²SCAN, with Löwdin's projections of the states", "program": "our DFT code", "known_error": "In our tests on 61 crystals, our DFT code and VASP agreed within 0.05 eV on a centre and 1 point on a share nine times in ten, but another choice of orbitals often changes a share by 10 to 60% of itself, and typically moves a centre by 0.1 eV, or by 0.3 for an early metal's d and 0.7 for a metal's p."}, "notes": ["Our DFT code projects the states on free atoms' orbitals, made orthogonal by Löwdin's method, and our own script averages over energy, so counts and shares are approximate.", "A shell's centre is the mean energy of the middle 80% of its filled states, over all its element's atoms, and its marks are the means around their 10% and 90% points. Its count includes its share of the bonds, so a formally empty shell has one too.", "Energies are from the Fermi level, and states are counted down to −17 eV. A shell may have gaps between its marks, so its centre is a mean and needn't be a level. Weight in a distant band can pull a mark far out, and the centre too.", "Densities of states are of both spins, and are converged to about 5%, except beside narrow peaks and in dips. Those at the Fermi level are averaged over about 0.1 eV, so beside a steep edge they take in its tail.", "The rest of the states lies in shells that aren't named, such as most elements' outer s, or in no orbital, as between the atoms. Most metals' empty p shells aren't projected on, so their neighbours' counts and shares take in part of that weight.", "The empty d shell of Ba is projected on for the shares, and not for the counts.", "The d shell of Ba is wide enough to take in part of the neighbours' states, so its weight at the Fermi level can be too high.", "These states are calculated without spin–orbit coupling, which would split Ba 5p, In 5p and Sn 5p."], "structure": {"cell": {"a": 5.396, "b": 7.96, "c": 16.853}, "sites": [["Ba", "2a", 0, 0, 0], ["Ba", "4j", 0.5, 0, 0.3742], ["In", "8l", 0, 0.3039, 0.3299], ["Sn", "4h", 0, 0.184, 0.5], ["Sn", "4i", 0, 0, 0.213]], "relaxed_in": "r²SCAN", "starting_structure": "a calculated one from the Alexandria database"}, "values": {"filled_shells": {"Ba 5p": {"electrons_per_atom": 6.0, "centre_eV": -14.19, "lower_mark_eV": -14.3, "upper_mark_eV": -14.0}, "In 5s": {"electrons_per_atom": 1.4, "centre_eV": -5.16, "lower_mark_eV": -8.5, "upper_mark_eV": -1.0}, "In 5p": {"electrons_per_atom": 2.0, "centre_eV": -3.26, "lower_mark_eV": -8.4, "upper_mark_eV": -0.6}, "Sn 5s": {"electrons_per_atom": 1.5, "centre_eV": -7.11, "lower_mark_eV": -8.8, "upper_mark_eV": -2.7}, "Sn 5p": {"electrons_per_atom": 3.1, "centre_eV": -2.32, "lower_mark_eV": -6.1, "upper_mark_eV": -0.6}}, "states_at_the_fermi_level_per_eV_per_atom": 0.34, "mean_states_per_eV_per_atom_in_ranges_from_the_fermi_level": {"−1.5 to 0 eV": 0.47, "−0.3 to 0 eV": 0.38, "0 to 0.3 eV": 0.33, "0 to 1.5 eV": 0.52}, "shares_at_the_fermi_level_percent": {"Sn 5p": 28, "In 5p": 25, "Ba 5d": 21, "In 5s": 15, "Sn 5s": 7, "the rest": 5}, "states_at_the_fermi_level_per_eV_per_atom_of_its_element": {"Ba 5d": 0.26, "In 5s": 0.14, "In 5p": 0.23, "Sn 5s": 0.064, "Sn 5p": 0.27}}, "ground_state": {"method": "r²SCAN", "program": "our DFT code", "energy_above_hull_meV_per_atom": 70, "magnetic_order": "none"}, "notes_on_the_results": {"notes": ["Within 1.5 eV of the Fermi level the density of states, per eV and atom and averaged over about 0.1 eV, is highest (0.74) at +0.75 eV. Within 1.5 eV of the Fermi level it is lowest (0.33) at +0.15 eV."]}, "run_times": {"this_property": ["Our DFT code, r²SCAN single point with density of states, 2 runs (11 atoms, 7×7×7 k-mesh, 13×13×13 k-mesh for the density of states): 61 to 66 s each on 16 vCPUs (AMD EPYC).", "Of these, the runs added for the analysis of the shells (methods run: r²SCAN) used 16 vCPU-minutes.", "Of these, the runs added for the analysis of the Fermi level (methods run: r²SCAN) used 18 vCPU-minutes.", "A calculation may also rest on runs that weren't added for it."]}}